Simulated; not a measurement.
{"formula": "SrB6", "space_group": "Pm-3m", "property": "relaxed structure and ground state", "method": {"name": "optB86b-vdW", "program": "VASP 6.6.1", "in_general": "The crystal is relaxed with density functional theory in VASP, a plane-wave PAW code, using optB86b-vdW, a nonlocal van der Waals functional, with spin. DFT starts from a learned potential's guess (PET-MAD or PET-OMat) where that lies near the starting structure, and from the starting structure too where the guess goes far. A few collinear magnetic orders are tried wherever a moment survives, and the relaxation keeps the starting symmetry unless such an order lowers it. All this is at 0 K, for perfectly ordered crystals, without zero-point energy, spin–orbit coupling or a Hubbard U. VASP gives the energies, forces and stresses, and our own optimiser moves the atoms and the cell, with the stress corrected for the finite cutoff."}, "values": {"volume_Å3_per_atom": 10.49, "density_g_per_cm3": 3.45, "formation_energy_eV_per_atom": -0.48, "band_gap_eV": 0.0, "magnetic_order": "none"}, "structure": {"cell": {"a": 4.187}, "sites": [["Sr", "1a", 0, 0, 0], ["B", "6f", 0.2023, 0.5, 0.5]], "relaxed_in": "optB86b-vdW", "starting_structure": "a measured one from the Crystallography Open Database", "before_relaxation": {"space_group": "Pm-3m", "cell": {"a": 4.19}, "sites": [["Sr", "1a", 0, 0, 0], ["B", "6f", 0.207, 0.5, 0.5]]}}, "measured": ["Measured at an unlisted temperature: a = 4.190 Å (Wyckoff, The Structure of Crystals, supplement to the second edition, 1935; COD 5910016). Cells that old were often given in kX units, and so may be 0.2% too short. The relaxed volume is 0.2% smaller. In the measured cell, the relaxed fractional coordinates put every atom within 0.02 Å of its measured place."], "notes_on_the_results": {"notes": ["Relaxed SrB₆: space group Pm-3m, 7 atoms in the primitive cell, 10.49 Å³ per atom, 3.45 g/cm³", "Neighbours: Sr has 24 B at 3.08 Å. B has 5 B (1 at 1.69 and 4 at 1.76 Å) and 4 Sr at 3.08 Å.", "Formation energy: −0.480 eV per atom, from fcc Sr (space group Fm-3m) and α-rhombohedral B (space group R-3m).", "Magnetism: no moments survive from a start with parallel spins.", "Band gap (optB86b-vdW): none, as the valence and conduction bands overlap, by at least 0.04 eV. The density of states at the Fermi level, averaged over about 0.1 eV, is 0.03 per eV per atom."]}, "run_times": {"this_calculation": ["The learned potential PET-MAD, first guess at the structure, which DFT may not use (7 atoms): 11 s on 4 vCPUs (Intel Xeon).", "VASP, optB86b-vdW single point, 2 runs (7 atoms): 12 s (256 k-points) and 20 s (54 k-points, spin-polarised, light settings) on 16 vCPUs (AMD EPYC).", "The learned potential PET-OMat, finite-difference Hessian to precondition DFT's relaxation, 2 runs (7 atoms): 9 to 10 s each on 4 vCPUs (Intel Xeon).", "VASP, optB86b-vdW relaxation, 2 runs (7 atoms, 3 steps): 35 s (128 k-points) and 66 s (256 k-points) on 16 vCPUs.", "VASP, optB86b-vdW single point with band energies (7 atoms, 256 k-points, bands at 324 k-points): 52 s on 16 vCPUs (AMD EPYC).", "Together these used 51 vCPU-minutes."]}}